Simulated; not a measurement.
{"formula": "ZrO2", "space_group": "Pca2_1", "property": "a dopant's or impurity's charge states, levels and formation energy", "of": {"defect": "interstitial Ru"}, "series": ["Guests between the atoms in ZrO2 (Pca2_1)", "Ru between the atoms in different crystals"], "results": {"r²SCAN": {"method": {"name": "r²SCAN supercell at one k-point, searched from several starting structures in PBEsol, corrected for its size, and set against HSE06's band edges, with the energies of the states that are stable or nearly so from a larger supercell of 192 atoms", "program": "VASP 6.6.1 for the supercells and the alignment of the band edges, and our DFT code for the host's permittivities, gap in HSE06 and competing phases, with our own scripts for the search, the relaxations and the size correction", "known_error": "As it's run here, against 10 measured levels of interstitials (all in Si or Ge), this method was 0.08 eV off on average, or 7% of the gap (18% at worst), where guessing mid-gap is 27% off. Any that it didn't find in the gap (2) count as at its edge. That passed our mark. As it's run here, against 33 measured levels of 4d and 5d metals on a site (21 in Si or Ge), this method was 0.18 eV off on average, or 14% of the gap (35% at worst), and mostly too high, where guessing mid-gap is 26% off. Any that it didn't find in the gap (5) count as at its edge. That passed our mark. The tests of the method as it's run here weren't blind: the calculation, and our rules for which values count, were refined after results on those cases had been seen, though nothing was fitted to them. Formation energies were checked only for 8 interstitial 3d metals in Si, and were 0.43 eV (16%) from measured ones on average, and mostly too low.", "formation_energies": "They are VASP's, all lowered by 0.19 eV, which is our DFT code's difference from it on single points at a charge of +2, each with its own elements. That is because VASP's PAW files here are lighter. At a charge of +5 the shifted energy still lies about 0.12 eV above our DFT code's."}, "values": {"host_band_gap_in_HSE06_eV": 5.5, "stable_charges": null, "transition_levels": [{"charges": "+5/+4", "above_valence_band_eV": null, "below_conduction_band_eV": null}, {"charges": "+4/+3", "above_valence_band_eV": 1.13, "below_conduction_band_eV": 4.37}, {"charges": "+3/+2", "above_valence_band_eV": 1.88, "below_conduction_band_eV": 3.62}, {"charges": "+2/0", "above_valence_band_eV": 3.41, "below_conduction_band_eV": 2.09}, {"charges": "0/-2", "above_valence_band_eV": 4.44, "below_conduction_band_eV": 1.05}], "formation_energy_with_fermi_level_at_valence_band_top_eV": {"+5": null, "+4": -4.43, "+3": -3.3, "+2": -1.42, "+1": 2.04, "0": 5.4, "-1": 9.95, "-2": 14.29}, "formation_energy_with_fermi_level_in_mid_gap_eV": 4.08, "growth_for_these_energies": {"favours_the_defect": "most", "chemical_potentials_from_elements_at_0_K_eV": {"Ru": 0.0}, "in_equilibrium_with": ["elemental Ru"]}, "unpaired_electrons": {"+5": 3, "+4": 2, "+3": 1, "+2": 0, "0": 0, "-2": 0}, "capture_of_a_carrier": {"charge_before": 0, "captures": "hole", "zero_phonon_line_eV": 3.36, "relaxation_energy_eV": 0.94, "mean_phonon_energy_meV": 60, "huang_rhys_factor": 15.6, "classical_barrier_to_nonradiative_capture_eV": 1.55, "emission_peak_if_radiative_eV": 2.42, "emission_width_at_300_K_eV": 0.62}}, "bader_charges": {"method": "Bader's partition of r²SCAN's density in our DFT code, on VASP's structures and spins, in units of e. They are usually much smaller than formal charges.", "by_the_cell's_charge": {"+5": {"guest": 2.0, "nearest_neighbours": [{"element": "O", "count": 6, "mean_charge": -1.17, "in_the_perfect_crystal": -1.35}]}, "+4": {"guest": 1.72, "nearest_neighbours": [{"element": "O", "count": 6, "mean_charge": -1.21, "in_the_perfect_crystal": -1.35}]}, "+3": {"guest": 1.39, "nearest_neighbours": [{"element": "O", "count": 6, "mean_charge": -1.24, "in_the_perfect_crystal": -1.35}]}, "+2": {"guest": 1.06, "nearest_neighbours": [{"element": "O", "count": 6, "mean_charge": -1.27, "in_the_perfect_crystal": -1.35}]}, "0": {"guest": 0.41, "nearest_neighbours": [{"element": "O", "count": 5, "mean_charge": -1.3, "in_the_perfect_crystal": -1.35}]}, "−2": {"guest": -0.2, "nearest_neighbours": [{"element": "O", "count": 4, "mean_charge": -1.32, "in_the_perfect_crystal": -1.35}]}}}, "second_code": {"method": "Our DFT code repeated the stable states in r²SCAN as single points on VASP's structures and spins, with its own PAW files and its own energies of the elements. It then searched each for a lower electronic state, with the spin free and the atoms held. The structures, the band edges, any change in a larger supercell and any hydrogen-like estimate are taken from the first calculation, so those aren't checked.", "levels_above_valence_band": {"(+4/+3)": {"VASP_eV": 1.13, "dft_eV": 1.18, "difference_as_percent_of_the_gap": 0.8}, "(+3/+2)": {"VASP_eV": 1.88, "dft_eV": 1.93, "difference_as_percent_of_the_gap": 0.9}, "(+2/0)": {"VASP_eV": 3.41, "dft_eV": 3.43, "difference_as_percent_of_the_gap": 0.4}, "(0/−2)": {"VASP_eV": 4.44, "dft_eV": 4.45, "difference_as_percent_of_the_gap": 0.1}}, "formation_energy_from_the_elements_in_mid_gap": {"VASP_eV": 4.27, "dft_eV": 4.08, "difference_as_percent": -4.4}, "search_by_charge": {"+5": "It found no state more than 0.05 eV lower.", "+4": "It found no state more than 0.05 eV lower.", "+3": "It found no state more than 0.05 eV lower.", "+2": "It found no state more than 0.05 eV lower.", "0": "It found no state more than 0.05 eV lower.", "−2": "It found no state more than 0.05 eV lower."}}, "g0w0": {"method": "Our DFT code ran G₀W₀ from r²SCAN, without spin–orbit coupling, on the host's own cell, with a k-mesh of 3×3×3, and on the defect's closed shells, with the supercell's 96 sites and one k-point. A closed shell's quasiparticle gives the level with the atoms held, and our own code corrects that for the cell's size, taking its charge as a point. VASP's energy of the relaxation that follows is added where an electron leaves, and subtracted where one arrives. A level that takes several electrons at once is the mean of its steps. These levels weren't converged in the cell's size or checked against measurements, and a d or f level can depend strongly on the functional from which G₀W₀ starts.", "host's_gap_eV": 5.74, "levels": {"(+3/+2)": {"r²SCAN's_level_as_percent_of_HSE06's_gap": 34, "G₀W₀'s_level_above_its_valence_band_eV": 1.85, "as_percent_of_its_gap": 32, "steps": [{"from_charge": 2, "to_charge": 3, "G₀W₀'s_level_with_the_atoms_held_eV": 1.07, "r²SCAN's_relaxation_energy_eV": 0.87, "change_in_a_larger_supercell_eV": -0.08}]}, "(+2/0)": {"r²SCAN's_level_as_percent_of_HSE06's_gap": 62, "G₀W₀'s_level_above_its_valence_band_eV": 3.46, "as_percent_of_its_gap": 60, "steps": [{"from_charge": 2, "to_charge": 1, "G₀W₀'s_level_with_the_atoms_held_eV": 5.05, "r²SCAN's_relaxation_energy_eV": 1.33, "change_in_a_larger_supercell_eV": -0.14}, {"from_charge": 0, "to_charge": 1, "G₀W₀'s_level_with_the_atoms_held_eV": 2.41, "r²SCAN's_relaxation_energy_eV": 0.94, "change_in_a_larger_supercell_eV": -0.02}]}, "(0/−2)": {"r²SCAN's_level_as_percent_of_HSE06's_gap": 81, "G₀W₀'s_level_above_its_valence_band_eV": 4.56, "as_percent_of_its_gap": 79, "steps": [{"from_charge": 0, "to_charge": -1, "G₀W₀'s_level_with_the_atoms_held_eV": 5.46, "r²SCAN's_relaxation_energy_eV": 0.71}, {"from_charge": -2, "to_charge": -1, "G₀W₀'s_level_with_the_atoms_held_eV": 3.18, "r²SCAN's_relaxation_energy_eV": 1.2, "change_in_a_larger_supercell_eV": -0.01}]}}}}, "HSE06": {"method": {"name": "HSE06 supercell at one k-point, with the atoms relaxed from where r²SCAN left them after a search in PBEsol, and also from where the other hybrid did, and corrected for its size, with r²SCAN's changes of energy in a larger supercell of 192 atoms", "program": "Our DFT code, after the semilocal runs in VASP 6.6.1, with our own scripts for the search, the relaxations and the size correction", "known_error": "As it's run here, against 9 measured levels of interstitials (all in Si or Ge), this method was 0.13 eV off on average, or 12% of the gap (28% at worst), where guessing mid-gap is 26% off. Any that it didn't find in the gap (2) count as at its edge. That missed our pass mark, since it lacked over a fifth of the levels. It gave no value for 1 more. As it's run here, against 33 measured levels of 4d and 5d metals on a site (21 in Si or Ge), this method was 0.12 eV off on average, or 10% of the gap (32% at worst), and mostly too high, where guessing mid-gap is 26% off. Any that it didn't find in the gap (6) count as at its edge. That passed our mark. The tests of the method as it's run here weren't blind: the calculation, and our rules for which values count, were refined after results on those cases had been seen, though nothing was fitted to them."}, "values": {"host_band_gap_eV": 5.53, "stable_charges": null, "transition_levels": [{"charges": "+5/+4", "above_valence_band_eV": null, "below_conduction_band_eV": null}, {"charges": "+4/+3", "above_valence_band_eV": 1.1, "below_conduction_band_eV": 4.43}, {"charges": "+3/+2", "above_valence_band_eV": 1.83, "below_conduction_band_eV": 3.69}, {"charges": "+2/0", "above_valence_band_eV": 3.62, "below_conduction_band_eV": 1.91}, {"charges": "0/-2", "above_valence_band_eV": 4.61, "below_conduction_band_eV": 0.92}]}}, "DD-RSH-CAM": {"method": {"name": "DD-RSH-CAM supercell at one k-point, with the atoms relaxed from where r²SCAN left them after a search in PBEsol, and also from where the other hybrid did, and corrected for its size, with r²SCAN's changes of energy in a larger supercell of 192 atoms", "program": "Our DFT code, after the semilocal runs in VASP 6.6.1, with our own scripts for the search, the relaxations and the size correction", "known_error": "As it's run here, against 9 measured levels of interstitials (all in Si or Ge), this method was 0.23 eV off on average, or 20% of the gap (54% at worst), and mostly too high, where guessing mid-gap is 26% off. Any that it didn't find in the gap (2) count as at its edge. That missed our pass mark, since it lacked over a fifth of the levels. It gave no value for 1 more. As it's run here, against 31 measured levels of 4d and 5d metals on a site (21 in Si or Ge), this method was 0.17 eV off on average, or 13% of the gap (32% at worst), and mostly too high, where guessing mid-gap is 25% off. Any that it didn't find in the gap (6) count as at its edge. That passed our mark. It gave no value for 2 more. The tests of the method as it's run here weren't blind: the calculation, and our rules for which values count, were refined after results on those cases had been seen, though nothing was fitted to them."}, "values": {"host_band_gap_eV": 6.48, "stable_charges": null, "transition_levels": [{"charges": "+5/+4", "above_valence_band_eV": null, "below_conduction_band_eV": null}, {"charges": "+4/+3", "above_valence_band_eV": 1.78, "below_conduction_band_eV": 4.7}, {"charges": "+3/+2", "above_valence_band_eV": 2.45, "below_conduction_band_eV": 4.03}, {"charges": "+2/0", "above_valence_band_eV": 4.41, "below_conduction_band_eV": 2.07}, {"charges": "0/-2", "above_valence_band_eV": 5.3, "below_conduction_band_eV": 1.18}], "capture_of_a_carrier": {"charge_before": 3, "captures": "electron", "zero_phonon_line_eV": 4.03, "relaxation_energy_eV": 0.93, "mean_phonon_energy_meV": 75, "huang_rhys_factor": 12.4, "classical_barrier_to_nonradiative_capture_eV": 2.59, "emission_peak_if_radiative_eV": 3.1, "emission_width_at_300_K_eV": 0.65}}}}, "agreement": "This defect has no settled list of stable charges in r²SCAN, HSE06 or DD-RSH-CAM, so the functionals aren't compared on those, or on whether it has donor or acceptor levels. Of the levels that can be compared, (+4/+3) differs most: r²SCAN, HSE06 and DD-RSH-CAM put it 21%, 20% and 27% of the way up their gaps, and differ by 7% of the gap. Levels that aren't settled in r²SCAN, HSE06 and DD-RSH-CAM are left out of this comparison, and may differ more. These results aren't independent: the hybrids start from r²SCAN's structures and spins, or from each other's, and try no other charge, and r²SCAN takes HSE06's band edges.", "formation_energy_from_the_elements_in_mid_gap": {"about": "The guest comes from its element at 0 K, and any atom that it replaces returns to its own, so no compound limits their chemical potentials. The Fermi level is in the middle of HSE06's gap, and each method has its own lowest charge there. The elements have r²SCAN's structures and magnetic orders in each method, but for weak moments and moves worth under 0.05 eV, and any change that r²SCAN found in a larger supercell is added in each. Unless it's noted otherwise, the r²SCAN and rev-vdW-DF2 values are VASP's, shifted by our DFT code's difference from it on single points in r²SCAN. The HSE06 value comes from the same code and supercells as its levels, with no dispersion forces. The rev-vdW-DF2 value comes from single points in VASP on r²SCAN's structures and spins, at each charge within 0.5 eV of the lowest in r²SCAN. HSE06's and rev-vdW-DF2's formation energies haven't been checked against measurements.", "r²SCAN": {"program": "VASP, shifted towards our DFT code", "charge": 2, "energy_eV": 4.08}, "HSE06": {"no_value": "It isn't settled in this method."}, "rev-vdW-DF2": {"program": "VASP, shifted towards our DFT code", "charge": 2, "energy_eV": 4.36}, "agreement": {"on_the_sign": "they agree", "spread_eV": 0.28, "spread_as_percent_of_the_mean_size": 7}}, "explaining_quantities": {"about": "These are for the first supercell, and the charges that came out stable, except those whose energy is only an estimate. Each functional relaxes from the last one's structure, and stops once it's predicted to gain under 8 meV more (16 in r²SCAN, after its first step), so distances may be a few hundredths of an Å off its own minimum, or still the last one's. One k-point can split bonds that should be equal, by as much as 6% for a soft centre in a narrow gap, and so a splitting of that size doesn't show a real distortion. A guest's move off its site may be false too. Orbitals are Kohn–Sham ones at the supercell's one k-point, which misses the band edges, and count from that functional's own valence-band top with no correction for the cell's charge, so they aren't transition levels. The nearest atoms needn't all be bonded.", "host_band_edges_on_r²SCAN's_structure_with_the_mean_potentials_aligned": {"r²SCAN": {"valence_band_top_eV": 0.0, "conduction_band_bottom_eV": 4.39}, "HSE06": {"valence_band_top_eV": -0.73, "conduction_band_bottom_eV": 4.77}}, "host_static_permittivity_in_r²SCAN_principal_values": [21.9, 27.6, 28.1], "r²SCAN": {"moments_and_shares": "within VASP's atomic spheres", "by_charge": {"+5": {"is_settled": false, "nearest_atoms_Å": {"O": [1.9, 1.92, 1.93, 1.94, 1.95, 1.96]}, "largest_move_of_a_host_atom_Å": 0.85, "the_cell's_moment_μB": 3, "moment_on_the_guest_μB": 1.86, "highest_filled_orbital": {"eV": 0.05, "percent_on_the_guest": 26}, "lowest_empty_orbital": {"eV": 1.36, "percent_on_the_guest": 62}}, "+4": {"is_settled": false, "nearest_atoms_Å": {"O": [1.91, 1.95, 1.97, 1.99, 1.99, 2.03]}, "largest_move_of_a_host_atom_Å": 0.76, "the_cell's_moment_μB": 2, "moment_on_the_guest_μB": 1.37, "highest_filled_orbital": {"eV": 0.64, "percent_on_the_guest": 57}, "lowest_empty_orbital": {"eV": 1.54, "percent_on_the_guest": 67}}, "+3": {"is_settled": false, "nearest_atoms_Å": {"O": [1.96, 1.99, 2.0, 2.01, 2.07, 2.11]}, "largest_move_of_a_host_atom_Å": 0.55, "the_cell's_moment_μB": 1, "moment_on_the_guest_μB": 0.75, "highest_filled_orbital": {"eV": 0.66, "percent_on_the_guest": 64}, "lowest_empty_orbital": {"eV": 1.8, "percent_on_the_guest": 71}}, "+2": {"is_settled": false, "nearest_atoms_Å": {"O": [2.02, 2.03, 2.06, 2.07, 2.09, 2.14]}, "largest_move_of_a_host_atom_Å": 0.53, "the_cell's_moment_μB": 0, "highest_filled_orbital": {"eV": 1.29, "percent_on_the_guest": 71}, "lowest_empty_orbital": {"eV": 4.0, "percent_on_the_guest": 55}}, "0": {"is_settled": false, "nearest_atoms_Å": {"O": [2.03, 2.05, 2.08, 2.08, 2.25], "Zr": [2.5]}, "largest_move_of_a_host_atom_Å": 0.42, "the_cell's_moment_μB": 0, "highest_filled_orbital": {"eV": 2.16, "percent_on_the_guest": 54}, "lowest_empty_orbital": {"eV": 4.19, "percent_on_the_guest": 36}}, "-2": {"is_settled": false, "nearest_atoms_Å": {"O": [2.01, 2.12, 2.19, 2.24], "Zr": [2.46]}, "largest_move_of_a_host_atom_Å": 0.67, "the_cell's_moment_μB": 0, "highest_filled_orbital": {"eV": 2.61, "percent_on_the_guest": 59}, "lowest_empty_orbital": {"eV": 4.4, "percent_on_the_guest": 2}}}}, "HSE06": {"moments_and_shares": "Hirshfeld's and Voronoi's, in our DFT code", "by_charge": {"+5": {"is_settled": false, "nearest_atoms_Å": {"O": [1.9, 1.9, 1.9, 1.94, 1.94, 1.95]}, "largest_move_of_a_host_atom_Å": 0.85, "the_cell's_moment_μB": 3, "moment_on_the_guest_μB": 1.85, "highest_filled_orbital": {"eV": -0.05, "percent_on_the_guest": 5}, "lowest_empty_orbital": {"eV": 2.44, "percent_on_the_guest": 52}}, "+4": {"is_settled": false, "nearest_atoms_Å": {"O": [1.9, 1.93, 1.96, 1.97, 1.99, 2.01]}, "largest_move_of_a_host_atom_Å": 0.76, "the_cell's_moment_μB": 2, "moment_on_the_guest_μB": 1.35, "highest_filled_orbital": {"eV": 0.46, "percent_on_the_guest": 44}, "lowest_empty_orbital": {"eV": 2.78, "percent_on_the_guest": 56}}, "+3": {"is_settled": false, "nearest_atoms_Å": {"O": [1.95, 1.99, 1.99, 2.0, 2.05, 2.08]}, "largest_move_of_a_host_atom_Å": 0.57, "the_cell's_moment_μB": 1, "moment_on_the_guest_μB": 0.72, "highest_filled_orbital": {"eV": 0.64, "percent_on_the_guest": 50}, "lowest_empty_orbital": {"eV": 3.14, "percent_on_the_guest": 60}}, "+2": {"is_settled": false, "nearest_atoms_Å": {"O": [2.03, 2.03, 2.05, 2.06, 2.08, 2.11]}, "largest_move_of_a_host_atom_Å": 0.54, "the_cell's_moment_μB": 0, "highest_filled_orbital": {"eV": 1.28, "percent_on_the_guest": 58}, "lowest_empty_orbital": {"eV": 5.44, "percent_on_the_guest": 27}}, "0": {"is_settled": false, "nearest_atoms_Å": {"O": [2.02, 2.03, 2.06, 2.07, 2.24], "Zr": [2.5]}, "largest_move_of_a_host_atom_Å": 0.37, "the_cell's_moment_μB": 0, "highest_filled_orbital": {"eV": 2.58, "percent_on_the_guest": 46}, "lowest_empty_orbital": {"eV": 5.47, "percent_on_the_guest": 11}}, "-2": {"is_settled": false, "nearest_atoms_Å": {"O": [2.01, 2.11, 2.18, 2.22], "Zr": [2.47]}, "largest_move_of_a_host_atom_Å": 0.63, "the_cell's_moment_μB": 0, "highest_filled_orbital": {"eV": 2.95, "percent_on_the_guest": 44}, "lowest_empty_orbital": {"eV": 5.54, "percent_on_the_guest": 1}}}}, "DD-RSH-CAM": {"moments_and_shares": "Hirshfeld's and Voronoi's, in our DFT code", "by_charge": {"+5": {"is_settled": false, "nearest_atoms_Å": {"O": [1.88, 1.88, 1.89, 1.92, 1.93, 1.94]}, "largest_move_of_a_host_atom_Å": 0.85, "the_cell's_moment_μB": 3, "moment_on_the_guest_μB": 1.98, "highest_filled_orbital": {"eV": -0.06, "percent_on_the_guest": 0}, "lowest_empty_orbital": {"eV": 3.59, "percent_on_the_guest": 53}}, "+4": {"is_settled": false, "nearest_atoms_Å": {"O": [1.88, 1.92, 1.94, 1.96, 1.97, 2.0]}, "largest_move_of_a_host_atom_Å": 0.74, "the_cell's_moment_μB": 2, "moment_on_the_guest_μB": 1.43, "highest_filled_orbital": {"eV": 0.54, "percent_on_the_guest": 44}, "lowest_empty_orbital": {"eV": 4.04, "percent_on_the_guest": 57}}, "+3": {"is_settled": false, "nearest_atoms_Å": {"O": [1.94, 1.99, 1.99, 1.99, 2.05, 2.06]}, "largest_move_of_a_host_atom_Å": 0.56, "the_cell's_moment_μB": 1, "moment_on_the_guest_μB": 0.77, "highest_filled_orbital": {"eV": 0.72, "percent_on_the_guest": 50}, "lowest_empty_orbital": {"eV": 4.35, "percent_on_the_guest": 60}}, "+2": {"is_settled": false, "nearest_atoms_Å": {"O": [2.02, 2.03, 2.05, 2.05, 2.08, 2.09]}, "largest_move_of_a_host_atom_Å": 0.54, "the_cell's_moment_μB": 0, "highest_filled_orbital": {"eV": 1.28, "percent_on_the_guest": 58}, "lowest_empty_orbital": {"eV": 6.5, "percent_on_the_guest": 10}}, "0": {"is_settled": false, "nearest_atoms_Å": {"O": [2.02, 2.04, 2.07, 2.07, 2.25], "Zr": [2.49]}, "largest_move_of_a_host_atom_Å": 0.32, "the_cell's_moment_μB": 0, "highest_filled_orbital": {"eV": 2.89, "percent_on_the_guest": 48}, "lowest_empty_orbital": {"eV": 6.43, "percent_on_the_guest": 7}}, "-2": {"is_settled": false, "nearest_atoms_Å": {"O": [1.99, 2.09, 2.19, 2.22]}, "largest_move_of_a_host_atom_Å": 0.52, "the_cell's_moment_μB": 0, "highest_filled_orbital": {"eV": 3.34, "percent_on_the_guest": 35}, "lowest_empty_orbital": {"eV": 6.46, "percent_on_the_guest": 1}}}}}, "structure": {"host": {"relaxed_in": "r²SCAN", "relaxed_by": "our DFT code", "cell": {"a": 5.286, "b": 5.072, "c": 5.097}, "sites": [["Zr", "4a", 0.0306, 0.2335, 0], ["O", "4a", 0.1342, 0.4323, 0.3583], ["O", "4a", 0.2294, 0.9637, 0.7512]], "starting_structure": "a calculated one from the Materials Project"}, "defect_in_r²SCAN": {"supercell_vectors_Å": [[10.572, 0.0, 0.0], [5.286, -10.144, 0.0], [5.286, 0.0, -10.195]], "the_16_nearest_atoms_from_the_guest_by_charge_Å": {"+5, not settled": [["O", 0.14, -1.24, -1.44], ["O", 1.18, -1.16, 0.97], ["O", 1.19, 1.26, -0.85], ["O", -1.38, -1.03, 0.91], ["O", -0.06, 1.38, 1.38], ["O", -1.43, 0.94, -0.95], ["Zr", 2.78, -0.09, 0.01], ["Zr", -0.75, 2.81, -0.18], ["Zr", -0.77, -2.83, -0.11], ["Zr", -1.0, 0.12, 2.79], ["Zr", -1.11, -0.19, -2.88], ["O", -2.35, -1.46, -1.46], ["O", -2.66, 0.97, 1.66], ["Zr", -3.31, -0.12, -0.14], ["O", 2.75, 1.04, 1.72], ["O", 3.07, -1.53, -1.43]], "+4, not settled": [["O", 0.26, -1.23, -1.43], ["O", 0.0, 1.37, 1.38], ["O", -1.39, 0.96, -1.01], ["O", 1.17, -1.28, 0.97], ["O", -1.36, -1.11, 0.93], ["O", 1.23, 1.37, -0.86], ["Zr", 2.63, -0.13, -0.07], ["Zr", -0.61, 2.78, -0.24], ["Zr", -0.62, -2.84, -0.08], ["Zr", -0.9, 0.06, 2.79], ["Zr", -1.0, -0.22, -2.88], ["O", -2.25, -1.48, -1.46], ["O", -2.58, 0.9, 1.69], ["Zr", -3.22, -0.15, -0.13], ["O", 2.8, 0.94, 1.67], ["O", 0.01, 1.46, -3.51]], "+3, not settled": [["O", -1.35, 0.92, -1.09], ["O", 1.17, -1.31, 0.93], ["O", 0.04, 1.4, 1.43], ["O", 0.45, -1.24, -1.52], ["O", 1.26, 1.38, -0.89], ["O", -1.42, -1.28, 0.88], ["Zr", 2.58, -0.23, -0.22], ["Zr", -0.86, -0.12, 2.57], ["Zr", -0.49, 2.73, -0.32], ["Zr", -0.47, -2.79, -0.26], ["O", -2.11, -1.55, -1.55], ["Zr", -0.86, -0.27, -2.95], ["O", -2.56, 0.81, 1.59], ["Zr", -3.15, -0.22, -0.24], ["O", 2.84, 0.83, 1.56], ["O", 0.55, -1.29, 3.54]], "+2, not settled": [["O", 1.14, -1.35, 0.98], ["O", -1.39, 0.95, -1.14], ["O", 0.48, -1.3, -1.53], ["O", 1.28, 1.35, -0.9], ["O", 0.06, 1.45, 1.51], ["O", -1.43, -1.3, 0.91], ["Zr", 2.52, -0.25, -0.18], ["Zr", -0.82, -0.13, 2.56], ["Zr", -0.5, 2.64, -0.26], ["Zr", -0.44, -2.78, -0.23], ["Zr", -0.84, -0.28, -2.88], ["O", -2.1, -1.58, -1.51], ["O", -2.55, 0.8, 1.62], ["Zr", -3.12, -0.23, -0.22], ["O", 2.83, 0.81, 1.59], ["O", 0.11, 1.41, -3.55]], "0, not settled": [["O", 0.96, -1.41, 1.11], ["O", -1.39, 0.92, -1.19], ["O", 0.58, -1.34, -1.47], ["O", 0.06, 1.32, 1.6], ["O", 1.48, 1.44, -0.9], ["Zr", 2.47, -0.34, -0.15], ["Zr", -0.44, 2.55, -0.21], ["Zr", -0.83, -0.45, 2.43], ["Zr", -0.45, -2.72, -0.12], ["Zr", -0.78, -0.36, -2.84], ["O", -1.92, -1.95, 1.22], ["Zr", -2.98, -0.37, -0.13], ["O", -2.01, -1.69, -1.47], ["O", -2.55, 0.61, 1.69], ["O", 2.82, 0.65, 1.67], ["O", 0.18, 1.31, -3.49]], "-2, not settled": [["O", -1.36, 0.98, -1.11], ["O", 1.03, -1.32, 1.3], ["O", 0.91, -1.5, -1.31], ["O", 1.65, 1.39, -0.59], ["Zr", -0.25, 2.44, 0.24], ["Zr", 2.59, -0.38, 0.08], ["Zr", -0.58, -0.41, -2.54], ["Zr", -0.6, -0.32, 2.6], ["Zr", -2.69, -0.37, 0.15], ["Zr", -0.26, -2.72, 0.09], ["O", 0.27, 1.56, 2.28], ["O", -1.82, -1.82, -1.25], ["O", -1.71, -1.95, 1.45], ["O", -2.43, 0.59, 2.08], ["O", 0.4, 1.27, -3.22], ["O", 2.96, 0.61, 1.94]]}}}, "notes": {"on all the methods": ["Charges from +5 to −2 were calculated, in a supercell of 96 atoms whose images lie 10.6 Å apart. There, at one mean-value k-point, away from Γ, VASP relaxed 154 defect structures with PBEsol, and then, with r²SCAN, the best at each charge that the defect held. A relaxation stops, often at its first step in the second functional, once it is predicted to gain under 4 meV more in the first or 8 meV in the second (16 after its first step), and that gain is counted. One that runs out of steps may have up to 50 meV left. The size correction (after Kumagai and Oba) uses a static permittivity of 22 to 28 by axis. Of the structures in PBEsol, 96 began from random places, at charges of +5, +4, +3, +2, +1, 0, −1 and −2, and three of these came to no usable end. Where PBEsol left other forms near the best there, the lowest few were relaxed in r²SCAN too. Last, nine in PBEsol began from the best structure of a nearby charge. That stage found no clearly lower state that is counted.", "Only its likeliest places and some random ones were calculated, so a lower one may have been missed.", "A guest that takes a host atom's site, and leaves that atom between the others, can count as this defect too, but the search often misses such forms. The values aren't compared with those of the two as separate defects, which may cost less.", "Only the nearest neighbours are listed, so longer bonds may be left out.", "Every value leaves out spin–orbit coupling, which in r²SCAN hardly changes the host's gap.", "The host was relaxed with its symmetry kept. On a coarser k-mesh that both codes took, VASP's gap with the supercell's PAW files differs from our DFT code's in HSE06 by +0.004 eV (+0.1%), and in DD-RSH-CAM by +0.013 eV (+0.2%).", "DD-RSH-CAM's share of exact exchange comes from the electronic permittivity in r²SCAN, and wasn't made self-consistent. Fitted to the screening in the random-phase approximation on r²SCAN's bands, its inverse range is 1.49 Å⁻¹.", "The search can still miss a lower structure. In 91 settled defects of a random sample, twelve further random starting structures at each charge that they held lowered the least energy at some Fermi level by over 0.1 eV in 11, in r²SCAN's first supercell. The median of those falls was 0.4 eV (17% of the gap), and the largest 1.9 eV. Counting unstable charges too, 27 of 424 states fell by over 0.1 eV. This record's values include no such further random structures.", "To scale any error here, 0.1 eV is 1.8% of this crystal's gap in HSE06. The tests and other runs of ours that the methods' notes cite mostly used earlier builds of the programs."], "on r²SCAN": ["Aligned by the mean electrostatic potential, HSE06's valence-band top lies 0.73 eV below r²SCAN's, and its conduction-band bottom 0.38 eV above r²SCAN's, whose gap is 4.39 eV with the supercell's settings. Unless it is said below, a deep level stays put while those edges move, so its depth changes by that edge's shift.", "With r²SCAN, VASP also relaxed the states that are stable or nearly so in a larger supercell, of 192 atoms whose images lie 14.4 Å apart, and corrected them likewise. That changed their energies by +0.98 eV at +5, +0.50 eV at +4, +0.20 eV at +3, +0.12 eV at +2, −0.02 eV at +1, −0.03 eV at 0, −0.03 eV at −1 and −0.04 eV at −2. The results include those changes, while the structures and the relaxation that follows a capture are the first cell's. Any other charge takes the change of the nearest one that was repeated. Counting from the valence-band top, the first cell alone gave (+5/+4) at 1.25 eV; (+4/+3) at 1.43 eV; (+3/+2) at 1.96 eV; (+2/0) at 3.49 eV; (0/−2) at 4.45 eV. Not all of that is settled. A still larger cell might move (+5/+4), (+4/+3) and the formation energy by up to as much again, either way.", "The level (+2/0) takes more than one electron at once, but there the charge +1 lies 0.05 eV higher, so near that a negative U isn't shown. The level (0/−2) takes more than one electron at once (negative U), and there the charge −1 lies 0.11 eV higher.", "At a charge of +2, it has 6 O at 2.02 to 2.14 Å. At a charge of +3, with one unpaired electron and 73% of the atoms' spin on one Ru, it has 6 O at 1.96 to 2.11 Å. At a charge of +4, with two unpaired electrons and 71% of the atoms' spin on one Ru, it has 6 O at 1.91 to 2.03 Å, and one O atom has moved 0.8 Å towards it. At a charge of 0, it has 5 O at 2.03 to 2.25 Å. At a charge of +5, with three unpaired electrons and 66% of the atoms' spin on one Ru, it has 6 O at 1.90 to 1.96 Å, and 3 O atoms have moved 0.7 to 0.9 Å off their sites.", "At a charge of 0 the defect can capture a hole from the valence-band top, which frees 3.36 eV. The atoms then move, by 2.4 amu^½ Å in mass-weighted distance, and give 0.94 eV to phonons, so the emission peaks at 2.42 eV. Of that relaxation, 0.29 eV is the correction for the cell's size, mostly for the ions' polarisation beyond it. The motion and its forces are only those within the cell. By the forces that set off that motion, the phonons' mean energy is 60 meV, and so the Huang–Rhys factor is 16. That makes the band 0.56 eV wide at half its height in the cold, and 0.62 eV at 300 K. The two states' parabolas cross 1.6 eV up, which is the classical barrier to capture without light. Any error in HSE06's gap passes into these energies. This capture is at the level (+1/0), 3.36 eV above the valence-band top and 2.14 eV below the conduction-band bottom. That isn't among the levels above, since the state at a charge of +1 misses being stable by 0.05 eV where it comes nearest. In that state, with one unpaired electron and 66% of the atoms' spin on one Ru, it has 5 O at 2.02 to 2.18 Å. Stiff modes rule the phonons' mean energy, so the Huang–Rhys factor is a lower bound. This isn't the light of a transition within Ru's own d or f shells, which wasn't calculated. The hole is taken from its band's edge, though by this method it first traps itself in this crystal, by 0.52 eV, which would lower the zero-phonon line by as much. In our tests of an earlier version of this method in GaN, emission peaks were 0.15 to 0.9 eV too low, or 4 to 26% of its gap.", "Where Ru has a partly filled d or f shell, its levels are less sure, since r²SCAN misplaces such a shell. At a charge of +5 the search's last stage found a form 0.5 eV lower in PBEsol. It isn't counted, since it moved atoms too far out for this cell, may have distorted the crystal as a whole, or didn't settle in r²SCAN, so such a state isn't ruled out, and the energy and levels at that charge may be off by as much. At a charge of +5 the correction for the cell's size is 2.3 eV. It takes the charge as a point, and hasn't been tested here at so high a charge, so what rests on that state is less sure than usual. The search stops at a charge of +5, though the defect may have more electrons to lose. So a level may be missing, and the formation energy too high where the Fermi level is low. Runs beyond it were made, but some didn't settle or moved atoms too far out for this cell.", "At a charge of +5 a lower form was found that couldn't be counted, so its energy and levels aren't settled.", "These numbers aren't settled, and are only for information. The charges that came out stable are +5, +4, +3, +2, 0 and −2. With the Fermi level at the valence-band top, the formation energy came out at −5.19 eV at a charge of +5. Counted from the valence-band top, the runs put the level (+5/+4) at 0.76 eV.", "With the Fermi level less than 1.11 eV above the valence-band top its energy is below zero, so it would form until it had pushed the Fermi level back.", "The size correction reaches 2.3 eV in the first supercell, so the energy at a charge of +5 and +4 is less sure. Its structure at a charge of −2 isn't described here, and may differ by bonds that are broken or made. HSE06 often makes so wide a gap too narrow, by a few tenths of an eV or, in the widest, by over 2 eV, so levels may lie further from one edge or both than is given, and one just inside the true gap may be missed. The edges' error also passes into the formation energies of charged states, and of those with a shallow or localised carrier.", "The chemical potentials rest on energies at 0 K in r²SCAN, by our DFT code, of the elements, the host and any competing phases, each relaxed within its symmetry and searched for lower magnetic states in small cells. Those phases were picked from lists of known and predicted crystals by earlier calculations and learned potentials' estimates, so one may have been missed. Unmeasured cells that seem to be only the host with a little of the guest weren't counted."], "on HSE06": ["Our DFT code then relaxed the perfect cell and nine of the defect's structures in HSE06, on the same lattice. The perfect cell's atoms moved by up to 0.02 Å, which gained 0.05 eV, and the defect's structures were given the same moves beforehand. The valence-band top and the gap of 5.53 eV are HSE06's by our DFT code for the crystal's own cell, whose atoms were relaxed likewise, but on a k-mesh and with its symmetry kept. That widened the gap by 0.03 eV.", "The study in r²SCAN has these doubts. At a charge of +5 a lower form was found that couldn't be counted, so its energy and levels aren't settled. The hybrid started only from its structures and what those became in the other hybrid, so a level beside a charge of +5 isn't settled here either.", "At each structure's end our DFT code searched for a lower electronic state, with the net spin free. The atoms were held in that search, so it can miss a state that is lower only once they have moved. For the states that count it found none more than 0.03 eV lower.", "At a charge of −2 the defect was also relaxed from the structure and spin that it has in DD-RSH-CAM, which gave no clearly lower state that it holds tightly.", "With r²SCAN, VASP also relaxed the states that are stable or nearly so in a larger supercell, of 192 atoms whose images lie 14.4 Å apart, and corrected them likewise. That changed their energies by +0.98 eV at +5, +0.50 eV at +4, +0.20 eV at +3, +0.12 eV at +2, −0.02 eV at +1, −0.03 eV at 0, −0.03 eV at −1 and −0.04 eV at −2. HSE06 wasn't run in that cell, and its energies at those charges are given the same changes. A still larger cell might move a level by up to as much again, either way. Any other charge takes the change of the nearest one that was repeated.", "As the Fermi level rises through the gap, the defect's charge seems to go from +5 to +4, then +3, then +2, then 0, then −2. (+5/+4) isn't settled, and came out 0.59 eV above the valence-band top and 4.94 eV below the conduction-band bottom. (+4/+3) lies 1.10 eV above the valence-band top and 4.43 eV below the conduction-band bottom. (+3/+2) lies 1.83 eV above the valence-band top and 3.69 eV below the conduction-band bottom. (+2/0) lies 3.62 eV above the valence-band top and 1.91 eV below the conduction-band bottom. It takes more than one electron at once (negative U), and there the charge +1 lies 0.10 eV higher. (0/−2) lies 4.61 eV above the valence-band top and 0.92 eV below the conduction-band bottom. It takes more than one electron at once (negative U), and there the charge −1 lies 0.15 eV higher.", "Counting from the valence-band top, the study from r²SCAN's energies, in HSE06's gap of 5.50 eV on r²SCAN's structure, has (+5/+4) at 0.76 eV; (+4/+3) at 1.13 eV; (+3/+2) at 1.88 eV; (+2/0) at 3.41 eV; (0/−2) at 4.44 eV. Not all of that study's levels are settled.", "At a charge of +2, it has 6 O at 2.03 to 2.11 Å. At a charge of +3, with one unpaired electron and 71% of the atoms' spin on one Ru, it has 6 O at 1.95 to 2.08 Å. At a charge of +4, with two unpaired electrons and 67% of the atoms' spin on one Ru, it has 6 O at 1.90 to 2.01 Å, and one O atom has moved 0.8 Å towards it. At a charge of 0, it has 5 O at 2.02 to 2.24 Å. At a charge of +5, with three unpaired electrons and 62% of the atoms' spin on one Ru, it has 6 O at 1.90 to 1.95 Å, and 3 O atoms have moved 0.7 to 0.8 Å off their sites.", "The defect's own relaxation in HSE06 gained 0.08 eV at +5, 0.07 eV at +4, 0.05 eV at +3, 0.05 eV at +2, 0.06 eV at +1, 0.04 eV at 0, 0.04 eV at −1 and 0.05 eV at −2.", "The following capture's numbers are only for information, and aren't settled, since one of its two states isn't counted as stable. At a charge of 0 the defect can capture a hole from the valence-band top, which frees 3.52 eV. The atoms then move, by 2.8 amu^½ Å in mass-weighted distance, and give 1.01 eV to phonons, so the emission peaks at 2.51 eV. Of that relaxation, 0.30 eV is the correction for the cell's size, mostly for the ions' polarisation beyond it. The motion and its forces are only those within the cell. By the forces that set off that motion, the phonons' mean energy is 58 meV, and so the Huang–Rhys factor is 17. That makes the band 0.57 eV wide at half its height in the cold, and 0.63 eV at 300 K. The two states' parabolas cross 1.6 eV up, which is the classical barrier to capture without light. Any error in HSE06's gap passes into these energies. This capture is at the level (+1/0), 3.52 eV above the valence-band top and 2.01 eV below the conduction-band bottom. That isn't among the levels above, since the state at a charge of +1 misses being stable by 0.10 eV where it comes nearest. In that state, with one unpaired electron and 64% of the atoms' spin on one Ru, it has 5 O at 2.02 to 2.19 Å.", "Where Ru has a partly filled d or f shell, its levels are less sure, since its starting structures and spins come from semilocal functionals, and a hybrid too can misplace such a shell. At a charge of +5 the search's last stage found a form 0.5 eV lower in PBEsol. It isn't counted, since it moved atoms too far out for this cell, may have distorted the crystal as a whole, or didn't settle in r²SCAN, so such a state isn't ruled out, and the energy and levels at that charge may be off by as much. At a charge of +5 the correction for the cell's size is 1.2 eV. It takes the charge as a point, and hasn't been tested here at so high a charge, so what rests on that state is less sure than usual. The search stops at a charge of +5, though the defect may have more electrons to lose. So a level may be missing where the Fermi level is low. Runs beyond it were made, but some didn't settle or moved atoms too far out for this cell.", "HSE06 often makes so wide a gap too narrow, by a few tenths of an eV or, in the widest, by over 2 eV, so levels may lie further from one edge or both than is given, and one just inside the true gap may be missed."], "on DD-RSH-CAM": ["Our DFT code then relaxed the perfect cell and nine of the defect's structures in DD-RSH-CAM, on the same lattice. The perfect cell's atoms moved by up to 0.06 Å, which gained 0.20 eV, and the defect's structures were given the same moves beforehand. The valence-band top and the gap of 6.48 eV are DD-RSH-CAM's by our DFT code for the crystal's own cell, whose atoms were relaxed likewise, but on a k-mesh and with its symmetry kept. That widened the gap by 0.08 eV. DD-RSH-CAM's share of exact exchange falls from 100% at short range to 20% at long range, which is the inverse of the crystal's electronic permittivity, and is half way between at 0.3 Å. Where a band edge is made of d levels whose shell isn't full, DD-RSH-CAM's gap can be far too wide: by 1 to 3 eV in the monoxides from MnO to NiO (Liu et al., 2020, J. Phys.: Condens. Matter 32, 015502). In our tests it is 0.7 eV too wide in TiO₂, whose shell is empty, and in LiCoO₂, whose cobalt has no moment, it is 6.5 eV where HSE06 gives 4.2.", "The study in r²SCAN has these doubts. At a charge of +5 a lower form was found that couldn't be counted, so its energy and levels aren't settled. The hybrid started only from its structures and what those became in the other hybrid, so a level beside a charge of +5 isn't settled here either.", "At each structure's end our DFT code searched for a lower electronic state, with the net spin free. The atoms were held in that search, so it can miss a state that is lower only once they have moved. For the states that count it found none more than 0.03 eV lower.", "At a charge of −2 the defect was also relaxed from the structure and spin that it has in HSE06, which gave no clearly lower state that it holds tightly.", "With r²SCAN, VASP also relaxed the states that are stable or nearly so in a larger supercell, of 192 atoms whose images lie 14.4 Å apart, and corrected them likewise. That changed their energies by +0.98 eV at +5, +0.50 eV at +4, +0.20 eV at +3, +0.12 eV at +2, −0.02 eV at +1, −0.03 eV at 0, −0.03 eV at −1 and −0.04 eV at −2. DD-RSH-CAM wasn't run in that cell, and its energies at those charges are given the same changes. A still larger cell might move a level by up to as much again, either way. Any other charge takes the change of the nearest one that was repeated.", "As the Fermi level rises through the gap, the defect's charge seems to go from +5 to +4, then +3, then +2, then 0, then −2. (+5/+4) isn't settled, and came out 1.07 eV above the valence-band top and 5.41 eV below the conduction-band bottom. (+4/+3) lies 1.78 eV above the valence-band top and 4.70 eV below the conduction-band bottom. (+3/+2) lies 2.45 eV above the valence-band top and 4.03 eV below the conduction-band bottom. (+2/0) lies 4.41 eV above the valence-band top and 2.07 eV below the conduction-band bottom. It takes more than one electron at once, but there the charge +1 lies 0.05 eV higher, so near that a negative U isn't shown. (0/−2) lies 5.30 eV above the valence-band top and 1.18 eV below the conduction-band bottom. It takes more than one electron at once (negative U), and there the charge −1 lies 0.14 eV higher.", "Counting from the valence-band top, the study from r²SCAN's energies, in HSE06's gap of 5.5 eV, has (+5/+4) at 0.76 eV; (+4/+3) at 1.13 eV; (+3/+2) at 1.88 eV; (+2/0) at 3.41 eV; (0/−2) at 4.44 eV. That puts (+5/+4) 4.74 eV, (+4/+3) 4.37 eV, (+3/+2) 3.62 eV, (+2/0) 2.09 eV and (0/−2) 1.05 eV below HSE06's conduction-band bottom. Not all of that study's levels are settled.", "At a charge of +2, it has 6 O at 2.02 to 2.09 Å. At a charge of +3, with one unpaired electron and 74% of the atoms' spin on one Ru, it has 6 O at 1.94 to 2.06 Å. At a charge of +4, with two unpaired electrons and 71% of the atoms' spin on one Ru, it has 6 O at 1.88 to 2.00 Å, and 2 O atoms have moved 0.6 to 0.7 Å off their sites. At a charge of 0, it has 5 O at 2.02 to 2.25 Å. At a charge of +5, with three unpaired electrons and 66% of the atoms' spin on one Ru, it has 6 O at 1.88 to 1.94 Å, and one Zr atom has moved 0.9 Å away from it.", "The defect's own relaxation in DD-RSH-CAM gained 0.33 eV at +5, 0.28 eV at +4, 0.20 eV at +3, 0.19 eV at +2, 0.20 eV at +1, 0.16 eV at 0, 0.12 eV at −1 and 0.26 eV at −2.", "At a charge of +3 the defect can capture an electron from the conduction-band bottom, which frees 4.03 eV. The atoms then move, by 1.8 amu^½ Å in mass-weighted distance, and give 0.93 eV to phonons, so the emission peaks at 3.10 eV. Of that relaxation, 0.30 eV is the correction for the cell's size, mostly for the ions' polarisation beyond it. The motion and its forces are only those within the cell. By the forces that set off that motion, the phonons' mean energy is 75 meV, and so the Huang–Rhys factor is 12. That makes the band 0.62 eV wide at half its height in the cold, and 0.65 eV at 300 K. The two states' parabolas cross 2.6 eV up, which is the classical barrier to capture without light. Any error in DD-RSH-CAM's gap passes into these energies. Stiff modes rule the phonons' mean energy, so the Huang–Rhys factor is a lower bound. This isn't the light of a transition within Ru's own d or f shells, which wasn't calculated. This hybrid's light, as it's calculated here, wasn't checked against measurement.", "Where Ru has a partly filled d or f shell, its levels are less sure, since its starting structures and spins come from semilocal functionals, and a hybrid too can misplace such a shell. At a charge of +5 the search's last stage found a form 0.5 eV lower in PBEsol. It isn't counted, since it moved atoms too far out for this cell, may have distorted the crystal as a whole, or didn't settle in r²SCAN, so such a state isn't ruled out, and the energy and levels at that charge may be off by as much. At a charge of +5 the correction for the cell's size is 1.2 eV. It takes the charge as a point, and hasn't been tested here at so high a charge, so what rests on that state is less sure than usual. The search stops at a charge of +5, though the defect may have more electrons to lose. So a level may be missing where the Fermi level is low. Runs beyond it were made, but some didn't settle or moved atoms too far out for this cell."]}, "run_times": ["HSE06 single point, with a search for lower states, in our DFT code, 2 runs (96 to 97 atoms): 512 to 757 s each on 8 vCPUs (AMD EPYC).", "HSE06 relaxation, with a search for lower states, in our DFT code, 10 runs (96 to 97 atoms): 405 to 3,978 s each on 8 vCPUs (AMD EPYC, Intel Xeon).", "HSE06 band edges of the host in our DFT code (12 atoms): 16 s on 16 vCPUs (AMD EPYC).", "HSE06 relaxation of the host's own cell in our DFT code (12 atoms): 37 s on 8 vCPUs (AMD EPYC).", "HSE06 band edges of the host in our DFT code (12 atoms): 73 s on 8 vCPUs (Intel Xeon).", "DD-RSH-CAM single point, with a search for lower states, in our DFT code, 2 runs (96 to 97 atoms): 535 to 825 s each on 8 vCPUs (AMD EPYC, Intel Xeon).", "DD-RSH-CAM relaxation, with a search for lower states, in our DFT code, 10 runs (96 to 97 atoms): 855 to 6,826 s each on 8 vCPUs (AMD EPYC, Intel Xeon).", "DD-RSH-CAM band edges of the host in our DFT code (12 atoms): 26 s on 16 vCPUs (AMD EPYC).", "DD-RSH-CAM relaxation of the host's own cell in our DFT code (12 atoms): 79 s on 8 vCPUs (AMD EPYC).", "DD-RSH-CAM band edges of the host in our DFT code (12 atoms): 36 s on 8 vCPUs (AMD EPYC).", "HSE06 single point of a reference in our DFT code (2 atoms): 45 s on 8 vCPUs (AMD EPYC).", "r²SCAN single point, with a search for lower states, in our DFT code, 7 runs (96 to 97 atoms): 106 to 454 s each on 8 vCPUs (AMD EPYC, Intel Xeon).", "r²SCAN single point of a reference in our DFT code (2 atoms): 10 s on 8 vCPUs (AMD EPYC).", "G₀W₀ of the host in our DFT code (12 atoms): 18 s on 16 vCPUs (AMD EPYC).", "G₀W₀ of a doped supercell in our DFT code, 3 runs (97 atoms): 167 to 185 s each on 16 vCPUs (AMD EPYC)."]}